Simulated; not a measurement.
{"material": "amorphous W₆₁Si₃₉", "nominal_atomic_percent": {"Si": 39.0, "W": 61.0}, "how_its_cells_were_made": "The learned potential PET-MAD-S 1.6 cooled 6 melts of about 100 atoms (starting temperature 2800 to 3200 K) at 30 to 35 K/ps, with its pressure corrected to DFT's, to 45% of their starting temperature, and then to 300 K in a few ps. VASP, in r²SCAN at one k-point, without spin, then relaxed each glass's atoms and volume at 0 K. So fast a quench leaves more disorder than a real glass has, and the composition may really crystallise or unmix.", "cells": 6, "density": {"method": "The volume that VASP's r²SCAN gave after the learned potential's quench.", "known_error": "Against 31 measured amorphous metals it was 3% high on average, and its root-mean-square error in a change was 9%.", "g_per_cm3": 13.7}, "resistivity": {"method": "Calculated by the Kubo–Greenwood formula, in r²SCAN without spin, by our plane-wave PAW DFT code, at 500 eV on a shifted 3×3×3 mesh. The formula's delta function is broadened to a half-width of 0.1 eV at 1/e of its height. The cells' conductivities are averaged over the axes and then over the cells. The structure is VASP's relaxed one, with no thermal motion, so the temperature enters only by the Fermi function. Spin–orbit coupling, localisation beyond the cell, and a real sample's impurities, voids and surfaces are left out.", "known_error": "It narrowly missed our bar on 93 measured amorphous metals with under 40% of Mn, Fe and Co. It was about 10% low on average, and the root-mean-square error of the logarithm was 26% (32% among films), against 53% for one constant. By a split made afterwards, the 71 that are based on transition metals give 21% against 28%, with 83% of clearly different pairs in the right order, where our bar is 85%. All ten that measure over 300 µΩ cm came out at 0.4 to 0.7 of that. Only one of the 93 held nitrogen, and none was a boride or phosphide of an early transition metal.", "numerical_tests": "In tests on other cells, a 4×4×4 mesh moved seven resistivities by −2 to +7%. In PBEsol, 200 atoms moved three glasses' by about 1%, and raised a better conductor's by 19%. Our own sum on VASP's matrix elements agreed within 3% in three cells, in r²SCAN and PBEsol.", "cautions": ["Some of these results are doubtful; see the notes after them."], "at_300_k_microohm_cm": 187.0, "its_standard_error_over_the_cells": 6.0, "by_cell_microohm_cm": {"1": 195.0, "2": 180.0, "3": 176.0, "4": 203.0, "5": 173.0, "6": 203.0}, "at_other_broadenings_microohm_cm": {"0.05 eV": 193.0, "0.2 eV": 178.0, "0.4 eV": 169.0}, "notes_on_the_results": {"cautions": ["In cells 1, 3, 4 and 6, the program found no broadening at which the conductivity is level at 300 K.", "Among the checked alloys that were calculated at 100 to 200 µΩ cm, one constant did as well as this method (22%), so a small difference from another such alloy may not be real."]}}, "thermal_conductivity": {"method": "The electrons' part is from the same Kubo–Greenwood sums, in r²SCAN without spin, by our plane-wave PAW DFT code. The vibrations' part is by the harmonic theory of Allen and Feldman, in r²SCAN without spin, by our plane-wave PAW DFT code. That relaxed the atoms of cells 1 and 2 again, and found the force constants by perturbation theory, at 500 eV and Γ with the levels smeared by 0.2 eV. They were interpolated to 4×4×4 wavevectors, and the theory's delta function was given a standard deviation of 0.54 meV. The structure is frozen at every temperature. Anharmonicity and the long free paths of sound waves are left out.", "known_error": "It failed our check on 17 totals from laboratories, with a root-mean-square error of the logarithm of 44%, against 42% for a guess from one resistivity for all. Without one paper's three Fe–Sn films, whose values are indirect, those are 27 and 39%. By a split made afterwards, the seven non-magnetic ones, all bulk glasses of Zr or Pd, give 9 and 15%, but are too few to judge by. The electrons' part has the resistivity's error. In five non-magnetic glasses the vibrations' part was 0.4 to 0.8 of what the measured total leaves after the Wiedemann–Franz law. Only room temperature was compared.", "total_at_300_k_w_per_m_k": 4.45, "electrons_part_at_300_k_w_per_m_k": 3.97, "their_lorenz_number_v2_per_k2": 2.48e-08, "vibrations_part_at_300_k_w_per_m_k": 0.48, "total_by_temperature_w_per_m_k": {"100 K": 1.7, "150 K": 2.4, "200 K": 3.09, "250 K": 3.77, "300 K": 4.45, "400 K": 5.82, "500 K": 7.19, "600 K": 8.59}}, "thermopower": {"method": "The same Kubo–Greenwood sums, in r²SCAN without spin, by our plane-wave PAW DFT code.", "known_error": "It isn't converged in the mesh or the broadening, and halving or doubling that flipped its sign in about a third of 270 alloys. In three papers' nine glasses, eight of them based on Ca or Ga, its sign was right, and its root-mean-square error was 4 µV/K, against 6 for guessing zero. It didn't follow their changes with composition.", "at_300_k_microvolt_per_k": -1.9, "its_standard_error_over_the_cells": 2.0, "at_other_broadenings_microvolt_per_k": {"0.05 eV": -4.7, "0.2 eV": -0.3}}, "density_of_states": {"method": "Our sums over the same levels, in r²SCAN without spin, by our plane-wave PAW DFT code, each broadened by exp(−x²/s²) with s = 0.15 eV, and counting both spins.", "known_error": "It wasn't checked against measurements. A measured Sommerfeld coefficient is larger than the bare one, by the electrons' coupling to vibrations and spins.", "at_the_fermi_level_per_ev_and_atom": 0.49, "bare_sommerfeld_coefficient_mj_per_k2_and_mole_of_atoms": 1.2, "by_depth_below_the_fermi_level_per_ev_and_atom": {"0.5 eV": 0.53, "1 eV": 0.59, "1.5 eV": 0.66, "2 eV": 0.74, "2.5 eV": 0.82, "3 eV": 0.86, "3.5 eV": 0.81, "4 eV": 0.74, "4.5 eV": 0.65, "5 eV": 0.56, "5.5 eV": 0.47, "6 eV": 0.39, "6.5 eV": 0.36, "7 eV": 0.3, "7.5 eV": 0.17, "8 eV": 0.1}}, "thermodynamics": {"method": "Our harmonic sums over the modes of cells 1 and 2, in r²SCAN without spin, by our plane-wave PAW DFT code, at constant volume and with no part for electrons or spins.", "known_error": "They weren't checked against measurements. They leave out anharmonicity, expansion, the glass transition and the configurational entropy.", "heat_capacity_j_per_g_k": {"100 K": 0.111, "150 K": 0.144, "200 K": 0.164, "250 K": 0.175, "300 K": 0.182, "400 K": 0.191, "500 K": 0.195, "600 K": 0.197}, "vibrational_entropy_at_300_k_j_per_k_and_mole_of_atoms": 30.7, "zero_point_energy_mev_per_atom": 39.1}, "run_times": ["r²SCAN ground state and Kubo–Greenwood sums in our DFT code, 6 runs (100 atoms): 152 to 171 s each on 16 vCPUs (AMD EPYC).", "r²SCAN relaxation, perturbation theory and Allen–Feldman sums in our DFT code, 2 runs (100 atoms): 553 to 558 s each on 16 vCPUs (AMD EPYC)."]}